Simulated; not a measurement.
{"conductor": "Al3Sc (L12)", "space_group": "Pm-3m (221)", "shape": "a free-standing (111) film", "atoms_in_the_bare_cut's_repeat": "Al18Sc6", "nominal_thickness_nm_at_r²SCAN's_lattice": 1.42, "series": ["The (111) films of Al3Sc (L12)"], "about": "The ballistic conductance counts the channels that are open along the current, with the atoms at rest. It's the most that this perfect periodic structure could pass, with ideal contacts, and isn't a resistivity: a real line conducts far less once it's longer than a mean free path, and roughness can scatter its surface's states most.", "method": "Plane-wave PAW DFT in VASP, in r²SCAN, PBEsol and RPBE, at 450 eV, with the datasets Al and Sc_sv, about 15 Å of vacuum and no dipole correction. The structure is r²SCAN's, and in PBEsol and RPBE it's scaled evenly to that method's own bulk volume, without being relaxed again. The self-consistent run, which gives the work function, has a Gaussian smearing of 0.06 eV, and k-points that span 60 Å or more. In its fixed potential we took the bands and their slopes at 204 k-points in r²SCAN, on a mesh that is 2 times as fine near the Fermi level. Our own script then continued each level linearly across its cell of that mesh, found the chemical potential at 300 K, and averaged the number of open channels over the electrons' energies. The bulk's values are calculated likewise, along the same direction. The nominal thickness is that of a layer that holds the conductor's atoms at the bulk's mean volume for an atom. The excess energy is at 0 K, over as much of the bulk crystal as its atoms make. 1 fΩ m² is 10⁻¹⁵ Ω m², and one quantum is 77.5 µS.", "structure_found_by": "It's a flat cut through the crystal. It keeps r²SCAN's bulk lattice along its plane, in the shortest repeat. PBEsol relaxed all its atoms, both as cut and from a shaken start with no symmetry. The shaken one ended no lower, to within 8 meV, so r²SCAN then relaxed the other. Longer repeats and other packings weren't searched, so it needn't be the lowest form, and a real film might reconstruct or break up. r²SCAN's relaxation has 0.1 eV of smearing, and k-points that span 40 Å or more. With those it also tried a start with parallel moments and one with mixed signs. No moment of 0.1 μB stayed that lowers the cell by 3 meV, so the final runs start with no spin.", "tests": "Our sums gave free electrons' exact conductance within 1% in one, two and three dimensions, but they can miscount at a node or a small gap, usually upwards, unless the mesh there is very fine. Several metals' bulk conductances are within about 1% of those that a second code, our DFT code, gave by another method, and CoSi's and CuAl2's within 3%. A finer mesh moved most tested bulks' by at most about 1%. In seven films, of Cu, Ru, Mo, NiAl, MoP, CoSi and NbAs, a cutoff of 600 eV, 5 Å more vacuum, denser k-points or a finer mesh for the bands moved r²SCAN's conductance by at most 1.1%, its excess energy by 0.4% and its work function by 0.03 eV (0.7%). ", "lab_check": "The conductance hasn't been checked against measurements. The work functions missed our check, on 24 clean faces of ten elements, in films of 1.5 nm or more, against Derry, Kern and Worth's recommended values (as arXiv:1902.07811 quotes them). On average r²SCAN's were 0.28 eV (5.9%) off, PBEsol's 0.20 eV (4.2%) and RPBE's 0.41 eV (8.7%), mostly too low, where our mark was 5%. Their changes between faces were 38 to 43% off, against a mark of 35%, though about 89% had the right sign.", "results": {"r²SCAN": {"ballistic_conductance_along": {"[10-1]": {"in_quanta_of_2e2_over_h_per_nm_of_width": 6.54, "per_area_of_the_cross_section_per_fOhm_m2": 0.358, "the_bulk's_per_fOhm_m2": 0.571, "over_the_bulk's": 0.626, "quanta_with_the_chemical_potential_shifted_by_eV": {"-0.2": 8.67, "-0.1": 7.07, "+0.1": 7.19, "+0.2": 6.96}, "conductivity_over_the_bulk's_if_all_states_had_one_lifetime": 0.384}, "[1-21]": {"in_quanta_of_2e2_over_h_per_nm_of_width": 6.59, "per_area_of_the_cross_section_per_fOhm_m2": 0.361, "the_bulk's_per_fOhm_m2": 0.562, "over_the_bulk's": 0.642, "quanta_with_the_chemical_potential_shifted_by_eV": {"-0.2": 8.65, "-0.1": 7.08, "+0.1": 7.06, "+0.2": 6.79}, "conductivity_over_the_bulk's_if_all_states_had_one_lifetime": 0.384}}, "density_of_states_at_the_chemical_potential_per_eV_and_atom_of_the_conductor": 0.363, "the_bulk's_density_of_states": 0.291, "work_function_eV": 4.38, "excess_energy_eV_per_atom": 0.205, "excess_energy_per_nominal_surface_J_m2": 1.36}, "PBEsol": {"lengths_scaled_by": 0.9967, "ballistic_conductance_along": {"[10-1]": {"in_quanta_of_2e2_over_h_per_nm_of_width": 6.94, "per_area_of_the_cross_section_per_fOhm_m2": 0.381, "the_bulk's_per_fOhm_m2": 0.576, "over_the_bulk's": 0.661, "quanta_with_the_chemical_potential_shifted_by_eV": {"-0.2": 8.55, "-0.1": 7.54, "+0.1": 7.37, "+0.2": 7.18}, "conductivity_over_the_bulk's_if_all_states_had_one_lifetime": 0.402}, "[1-21]": {"in_quanta_of_2e2_over_h_per_nm_of_width": 7.0, "per_area_of_the_cross_section_per_fOhm_m2": 0.384, "the_bulk's_per_fOhm_m2": 0.567, "over_the_bulk's": 0.678, "quanta_with_the_chemical_potential_shifted_by_eV": {"-0.2": 8.56, "-0.1": 7.55, "+0.1": 7.23, "+0.2": 7.01}, "conductivity_over_the_bulk's_if_all_states_had_one_lifetime": 0.402}}, "density_of_states_at_the_chemical_potential_per_eV_and_atom_of_the_conductor": 0.402, "the_bulk's_density_of_states": 0.31, "work_function_eV": 4.37, "excess_energy_eV_per_atom": 0.21, "excess_energy_per_nominal_surface_J_m2": 1.41}, "RPBE": {"lengths_scaled_by": 1.0122, "ballistic_conductance_along": {"[10-1]": {"in_quanta_of_2e2_over_h_per_nm_of_width": 6.58, "per_area_of_the_cross_section_per_fOhm_m2": 0.356, "the_bulk's_per_fOhm_m2": 0.562, "over_the_bulk's": 0.633, "quanta_with_the_chemical_potential_shifted_by_eV": {"-0.2": 8.42, "-0.1": 7.76, "+0.1": 7.03, "+0.2": 6.94}, "conductivity_over_the_bulk's_if_all_states_had_one_lifetime": 0.397}, "[1-21]": {"in_quanta_of_2e2_over_h_per_nm_of_width": 6.61, "per_area_of_the_cross_section_per_fOhm_m2": 0.358, "the_bulk's_per_fOhm_m2": 0.556, "over_the_bulk's": 0.643, "quanta_with_the_chemical_potential_shifted_by_eV": {"-0.2": 8.52, "-0.1": 7.76, "+0.1": 6.88, "+0.2": 6.74}, "conductivity_over_the_bulk's_if_all_states_had_one_lifetime": 0.397}}, "density_of_states_at_the_chemical_potential_per_eV_and_atom_of_the_conductor": 0.395, "the_bulk's_density_of_states": 0.328, "work_function_eV": 4.21, "excess_energy_eV_per_atom": 0.172, "excess_energy_per_nominal_surface_J_m2": 1.11}}, "agreement_on_the_conductance_per_area": {"[10-1]": {"range_across_methods_as_percent_of_their_mean": 7, "it_is": "below the bulk's in every method"}, "[1-21]": {"range_across_methods_as_percent_of_their_mean": 7, "it_is": "below the bulk's in every method"}}, "inside_the_film": {"about": "In r²SCAN. The shares of the conductance along [10-1] weigh each state by its projections on the atoms' spheres, which favour d orbitals.", "layers": 6, "spacings_of_the_top_layers_in_the_bulk_and_here_A": [[2.359, 2.421], [2.359, 2.385], [2.359, 2.369]], "percent_of_the_conductance_by_layer_from_the_top": [["Al3Sc", 18.6], ["Al3Sc", 19.1], ["Al3Sc", 12.3], ["Al3Sc", 12.3], ["Al3Sc", 19.1], ["Al3Sc", 18.6]]}, "structure_in_r²SCAN": {"repeat_A": [[5.7793, 0.0, 0.0], [2.8897, 5.0051, 0.0]], "currents'_directions": {"[10-1]": [1.0, 0.0, 0.0], "[1-21]": [0.0, -1.0, 0.0]}, "atoms_A": [["Al", 1.42, 0.82, 7.368], ["Al", 2.89, 3.366, 7.368], ["Al", 4.36, 0.82, 7.368], ["Sc", 5.779, 3.337, 7.529], ["Al", 7.249, 4.185, 9.815], ["Al", 5.779, 1.639, 9.815], ["Al", 4.309, 4.185, 9.815], ["Sc", 2.89, 1.668, 9.874], ["Al", 4.336, 2.503, 12.217], ["Al", 2.89, -0.002, 12.217], ["Al", 1.443, 2.503, 12.217], ["Sc", 0.0, 0.0, 12.211], ["Al", 1.443, 0.833, 14.583], ["Al", 2.89, 3.339, 14.583], ["Al", 4.336, 0.833, 14.583], ["Sc", 5.779, 3.337, 14.589], ["Al", 7.199, 4.156, 16.985], ["Al", 5.779, 1.697, 16.985], ["Al", 4.36, 4.156, 16.985], ["Sc", 2.89, 1.668, 16.926], ["Al", 4.36, 2.517, 19.432], ["Al", 2.89, -0.029, 19.432], ["Al", 1.42, 2.517, 19.432], ["Sc", 0.0, 0.0, 19.271]]}, "run_times": ["r²SCAN relaxation of a bulk crystal, in VASP (4 atoms): 21 s on 16 vCPUs (AMD EPYC).", "r²SCAN bands of a bulk crystal, in VASP (4 atoms): 249 s on 32 vCPUs (Intel Xeon).", "PBEsol relaxation of a bulk crystal, in VASP, 2 runs (4 atoms): 11 to 19 s each on 16 vCPUs (AMD EPYC).", "PBEsol bands of a bulk crystal, in VASP (4 atoms): 132 s on 32 vCPUs (AMD EPYC).", "RPBE relaxation of a bulk crystal, in VASP, 2 runs (4 atoms): 11 to 17 s each on 16 vCPUs (AMD EPYC).", "RPBE bands of a bulk crystal, in VASP (4 atoms): 50 s on 32 vCPUs (AMD EPYC).", "PBEsol relaxation of a film, in VASP, 2 runs (24 atoms): 164 to 565 s each on 32 vCPUs (AMD EPYC).", "r²SCAN relaxation of a film, in VASP (24 atoms): 1,393 s on 32 vCPUs (AMD EPYC).", "r²SCAN single point of a film, in VASP, 2 runs (24 atoms): 460 to 704 s each on 32 vCPUs (AMD EPYC).", "r²SCAN bands of a film, in VASP (24 atoms): 3,320 s on 32 vCPUs (Intel Xeon).", "r²SCAN single point of a bulk crystal, in VASP (4 atoms): 198 s on 16 vCPUs (AMD EPYC).", "PBEsol bands of a film, in VASP (24 atoms): 1,913 s on 32 vCPUs (Intel Xeon).", "PBEsol single point of a bulk crystal, in VASP (4 atoms): 56 s on 16 vCPUs (AMD EPYC).", "RPBE bands of a film, in VASP (24 atoms): 2,275 s on 32 vCPUs (AMD EPYC).", "RPBE single point of a bulk crystal, in VASP (4 atoms): 57 s on 16 vCPUs (Intel Xeon)."]}